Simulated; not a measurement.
{"formula": "Y3Sc4Ga4", "space_group": "Immm", "property": "altermagnetism and spin splitting", "method": {"name": "r²SCAN", "program": "dft", "known_error": "Its classing of a given order agreed with a second analysis for all 137 antiferromagnets in our tests, so it is as sure as the calculated order and structure."}, "notes": ["The remaining notes are on the crystal's structure and ground state.", "r²SCAN can give a metal moments that are too large, or that the real one lacks, and can choose the wrong order."], "caution": "The crystal's structure or ground state is in some doubt; see the notes after the results.", "values": {"is_altermagnet": false, "largest_spin_moment_within_a_sphere_μB": 0.26}, "structure": {"cell": {"a": 4.527, "b": 7.45, "c": 15.232}, "sites": [["Y", "2a", 0, 0, 0], ["Y", "4j", 0.5, 0, 0.3868], ["Sc", "8l", 0, 0.2949, 0.3268], ["Ga", "4h", 0, 0.1819, 0.5], ["Ga", "4i", 0, 0, 0.21]], "relaxed_in": "r²SCAN", "starting_structure": "a calculated one from the Alexandria database"}, "ground_state": {"method": "r²SCAN", "program": "dft", "energy_above_hull_meV_per_atom": 99, "magnetic_order": "antiferromagnetic", "kind_of_order_is_decided_in_this_method": false}, "notes_on_the_results": {"notes": ["In the calculated order, spins are parallel out to 3.32 Å, and opposed in all of the Y2–Y2 pairs at 3.45 Å and in none of the Sc–Y2 pairs at 3.59 Å. An element's sites are numbered as they come in the structure. The real crystal's pattern can be another.", "It isn't an altermagnet, since a translation takes one spin's atoms to the other's, which makes the two spins' bands the same at every k-point. None of the orders that were searched is one.", "The remaining notes are on the crystal's structure and ground state.", "The magnetic order is undecided, since the lowest states are too close to rank with confidence."]}}